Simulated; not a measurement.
{"formula": "LaYCu4Sn4", "space_group": "P4mm", "property": "Bader charges", "method": {"name": "r²SCAN, with Bader's analysis of the density", "program": "our DFT code", "known_error": "In our tests on over 100 crystals, our DFT code's and VASP's mean charges of an element differed by 0.01 e in the median, and by about 0.3 e at most, in perchlorates, where our DFT code's match a calculation with all the electrons."}, "notes": ["Sites are numbered by element in the order of the structure's list, and are given only where an element's atoms differ by 0.05 e or more.", "A Bader charge is not an oxidation state: in a salt it's usually smaller, and in an alloy it also counts how the atoms share the space.", "Our own script averages the atoms' charges, and gives any maximum of the density on a bond between two like atoms of a non-metal or metalloid to those atoms.", "Electrons between the atoms, as in an electride, count as an atom's unless the density has a maximum there.", "The values leave out spin–orbit coupling.", "The remaining notes are on the crystal's structure and ground state.", "r²SCAN puts grey tin, the reference for Sn, about 0.1 eV per atom too far below white tin, the metal (against the real difference in Mehl et al., arXiv:2010.07168). So a metal's formation energy can be about 0.1 eV too high for each Sn atom, as our fit to measured intermetallics also finds, with a wide scatter. That changes its energy above the hull only where elemental Sn is a competing phase."], "values": {"mean_charges_e": {"La": 1.5, "Y": 1.71, "Cu": -0.45, "Sn": -0.35}, "charges_of_unlike_sites_e": {"Cu1": -0.54, "Cu2": -0.48, "Cu3": -0.39, "Sn1": -0.52, "Sn2": -0.45, "Sn3": -0.21}, "mean_basin_volumes_Å3": {"La": 23.3, "Y": 17.8, "Cu": 16.9, "Sn": 25.0}}, "structure": {"cell": {"a": 4.434, "c": 10.614}, "sites": [["La", "1a", 0, 0, 0], ["Y", "1b", 0.5, 0.5, 0.4739], ["Cu", "1a", 0, 0, 0.6073], ["Cu", "1b", 0.5, 0.5, 0.8797], ["Cu", "2c", 0.5, 0, 0.2474], ["Sn", "1a", 0, 0, 0.3728], ["Sn", "1b", 0.5, 0.5, 0.1193], ["Sn", "2c", 0.5, 0, 0.7387]], "relaxed_in": "r²SCAN", "starting_structure": "a guess, made by putting other elements into another crystal's structure, and relaxing or resizing it with learned potentials"}, "ground_state": {"method": "r²SCAN", "program": "our DFT code", "energy_above_hull_meV_per_atom": 25, "magnetic_order": "none"}, "run_times": {"this_property": ["Our DFT code, r²SCAN single point with Bader charges (10 atoms, 432 k-points): 44 s on 4 vCPUs (AMD EPYC)."]}}